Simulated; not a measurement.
{"formula": "MgZnTe2", "space_group": "P-4m2", "property": "point defect", "of": {"defect": "Zn on Te's site"}, "method": {"name": "DD-RSH-CAM supercell at one k-point, with the atoms held where r²SCAN+rVV10 left them after a search in PBEsol, and corrected for its size", "program": "VASP 6.6.1, with our DFT code for the band gap and the permittivities, and pydefect 0.10.1 for the correction"}, "notes": ["Charges from +2 to −4 were calculated, in a supercell of 48 atoms whose images lie 11.7 Å apart. There, at one mean-value k-point, away from Γ, VASP relaxed 24 defect structures with PBEsol, and then, with r²SCAN+rVV10, the best at each charge that the defect held. A relaxation stops, often at its first step in the second functional, once it is predicted to gain under 4 meV more in the first or 8 meV in the second, and that gain is counted. One that runs out of steps may have up to 50 meV left. The size correction (after Kumagai and Oba) uses a static permittivity of 8.6 to 8.8 by axis.", "VASP then ran DD-RSH-CAM on six of the defect's structures and on the perfect cell, with the atoms held. Those are the states that were stable in r²SCAN or might become so, and the hybrid hasn't tested any other charge. The valence-band top is the perfect cell's highest level, moved by r²SCAN's step from its k-point to the true top, and the gap of 3.1 eV is DD-RSH-CAM's by our DFT code. These values leave out spin–orbit coupling, which narrows the ground state's gap by 0.26 eV. DD-RSH-CAM's share of exact exchange falls from 100% at short range to 16% at long range, which is the inverse of the crystal's electronic permittivity, and is half way between at 0.4 Å.", "Only the nearest neighbours are listed, so longer bonds may be left out.", "The remaining notes are on the crystal's structure and ground state.", "The gap in r²SCAN+rVV10 is typically 20 to 30% too narrow, by our tests.", "With spin–orbit coupling a gap in r²SCAN+rVV10 is usually too narrow, so it needn't be nearer the real one than the gap without."], "caution": "The crystal's structure or ground state is in some doubt; see the notes after the results.", "values": {"host_band_gap_eV": 3.12, "stable_charges": [2, 1, 0, -1, -2], "transition_levels": [{"charges": "+2/+1", "above_valence_band_eV": 1.42, "below_conduction_band_eV": 1.7}, {"charges": "+1/0", "above_valence_band_eV": 1.71, "below_conduction_band_eV": 1.41}, {"charges": "0/-1", "above_valence_band_eV": 2.21, "below_conduction_band_eV": 0.92}, {"charges": "-1/-2", "above_valence_band_eV": 2.69, "below_conduction_band_eV": 0.43}]}, "structure": {"cell": {"a": 4.409, "c": 6.319}, "sites": [["Mg", "1a", 0, 0, 0], ["Zn", "1c", 0.5, 0.5, 0.5], ["Te", "2g", 0, 0.5, 0.2651]], "relaxed_in": "r²SCAN+rVV10", "starting_structure": "a calculated one, made by putting other elements into a structure from the Materials Project or the Crystallography Open Database and relaxing it with the learned potential PET-OMat"}, "ground_state": {"method": "r²SCAN+rVV10", "program": "our DFT code", "energy_above_hull_meV_per_atom": 21, "magnetic_order": "none"}, "notes_on_the_results": {"notes": ["As the Fermi level rises through the gap, the defect's charge goes from +2 to +1, then 0, then −1, then −2. (+2/+1) lies 1.42 eV above the valence-band top and 1.70 eV below the conduction-band bottom. (+1/0) lies 1.71 eV above the valence-band top and 1.41 eV below the conduction-band bottom. (0/−1) lies 2.21 eV above the valence-band top and 0.92 eV below the conduction-band bottom. (−1/−2) lies 2.69 eV above the valence-band top and 0.43 eV below the conduction-band bottom.", "Counting from the valence-band top, the study from r²SCAN+rVV10's energies, in HSE06's gap of 2.5 eV, has (+2/+1) at 0.90 eV; (+1/0) at 1.23 eV; (0/−1) at 1.79 eV; (−1/−2) at 2.37 eV. That puts (+2/+1) 1.64 eV, (+1/0) 1.31 eV, (0/−1) 0.75 eV and (−1/−2) 0.17 eV below HSE06's conduction-band bottom.", "At a charge of −2, it has 2 Zn at 2.34 Å and 2 Mg at 2.68 Å, where Te had 2 Zn at 2.66 Å and 2 Mg at 2.77 Å, and lies 0.4 Å off the site. At a charge of −1, with one unpaired electron and 56% of the atoms' spin on two Zn and two Mg, it has 2 Zn at 2.36 to 2.39 Å and 2 Mg at 2.77 Å, where Te had 2 Zn at 2.66 Å and 2 Mg at 2.77 Å, and lies 0.5 Å off the site. At a charge of 0, it has 2 Zn at 2.36 to 2.42 Å and 2 Mg at 2.99 Å, where Te had 2 Zn at 2.66 Å and 2 Mg at 2.77 Å, and lies 0.5 Å off the site. At a charge of +1, with one unpaired electron and 59% of the atoms' spin on three Zn, it has 2 Zn at 2.51 to 2.54 Å, where Te had 2 Zn at 2.66 Å and 2 Mg at 2.77 Å (of which 2 Mg are now 3.27 Å away), and lies 0.6 Å off the site. At a charge of +2, it has 2 Zn at 2.81 Å, 1 Mg at 3.13 Å and 2 Te at 3.34 to 3.37 Å, where Te had 2 Zn at 2.66 Å and 2 Mg at 2.77 Å (of which 1 Mg is now 4.34 Å away), and lies 1.2 Å off the site.", "The remaining notes are on the crystal's structure and ground state.", "Another structure of this formula, one from Alexandria in space group I-42d, lies 6 meV per atom below the crystal."], "on_the_method": {"known_error": "This sort of defect wasn't checked systematically, but donors' levels deeper than 0.1 eV were 0.4 eV from measured ones on average, and anion vacancies' 0.2 eV."}}, "run_times": {"this_property": ["Our DFT code, r²SCAN DFPT permittivity and Born charges with their ground state (4 atoms, 108 k-points, 500-point k-mesh for the density and further k-points of its own for the field's response): 49 s on 4 vCPUs (Intel Xeon 6975P-C).", "Our DFT code, RPA@r²SCAN dielectric matrix at one q-point with its ground state (4 atoms, 4 k-points, 1,103 empty bands, 150 eV screening cutoff): 10 s on 16 vCPUs (Intel Xeon).", "Our DFT code, DD-RSH-CAM single point (4 atoms, 72 k-points): 20 s on 16 vCPUs (Intel Xeon).", "Our DFT code, DD-RSH-CAM's screened stand-in single point with band energies (4 atoms, 72 k-points, bands at 2 k-points): 22 s on 16 vCPUs (AMD EPYC).", "Our DFT code, r²SCAN single point, 2 runs (4 atoms): 5 s (72 k-points) and 7 s (294 k-points) on 4 vCPUs (AMD EPYC).", "Our DFT code, r²SCAN single point with band energies, 2 runs (4 atoms, 72 k-points): 5 s (bands at 10 k-points) and 9 s (bands at 63 k-points) on 4 vCPUs (AMD EPYC).", "Our DFT code, HSE06 single point with band energies (4 atoms, 72 k-points, bands at 2 k-points): 29 s on 16 vCPUs (AMD EPYC).", "Our DFT code, r²SCAN single point with band energies (4 atoms, 245 k-points, bands at 4 k-points): 4 s on 4 vCPUs (Intel Xeon 6975P-C).", "Our DFT code, r²SCAN DFPT Γ-point phonons, permittivity and Born charges with their ground state (4 atoms, 108 k-points, 256-point k-mesh for the density and further k-points of its own for the field's response): 42 s on 4 vCPUs (Intel Xeon 6975P-C).", "pydefect, finite-size charge corrections, 38 runs: 2 to 4 s each on 4 vCPUs (AMD EPYC), summing to 95 s.", "Its runs, timed or not, include those on the perfect crystal, and the semilocal search for the defect's structures."]}}